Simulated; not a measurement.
{"material": "amorphous Zr₄₁Si₃₃Hf₂₆ oxide", "nominal_atomic_percent": {"Hf": 8.67, "O": 66.67, "Si": 11.0, "Zr": 13.67}, "how_its_cells_were_made": "The learned potential PET-MAD-S 1.6 cooled 6 melts of about 100 atoms (starting temperature 4100 to 4400 K) at 90 to 97 K/ps, with its pressure corrected to DFT's, to 45% of their starting temperature, and then to 300 K in a few ps. VASP, in r²SCAN+rVV10 without spin, then relaxed each glass's atoms and volume at 0 K. Springs kept the hot anions from pairing. So fast a quench leaves more disorder than a real glass has, and the composition may really crystallise or unmix.", "cells": 6, "density": {"method": "The volume that VASP's r²SCAN+rVV10 gave after the learned potential's quench.", "known_error": "It was 4% from the measured density (root mean square) in 45 oxide glasses and dense films.", "g_per_cm3": 5.31}, "thermal_conductivity": {"method": "Calculated by the harmonic theory of Allen and Feldman, in r²SCAN+rVV10 without spin, by our plane-wave PAW DFT code. That relaxed each cell's atoms again at its volume, to 0.003 eV/Å, and found its force constants by perturbation theory, at 500 eV and Γ. They were interpolated to 4×4×4 wavevectors, with the long-ranged forces of the Born charges. A mode's diffusivity sums its couplings to the others by the heat flux, and we gave that sum's delta function a Gaussian's standard deviation of 1.2 to 1.3 meV, which is four spacings of the lower half of the modes. The modes have Bose–Einstein statistics, and the structure is frozen at every temperature. Anharmonicity, the long free paths of sound waves, any electrons' heat and a film's interfaces are left out.", "known_error": "It usually reads low, and it failed its check on films. For about 55 bulk oxide glasses at room temperature, it gave a median 0.8 of the measured value, and 0.65 to 1.1 for eight in ten. About a quarter of those were measured as diffusivities, which we multiplied by our own heat capacities. For 19 oxide and nitride films the median was 0.8 too, but that range was 0.5 to 1.6, and it predicted the changes between one laboratory's films no better than assuming none. In–Zn and In–Ga–Zn oxides read 0.45 to 0.75, and no oxide of Hf or Zr could be checked. Other temperatures are nearly unchecked, and the cold values can be much lower still, as Si₃N₄'s was at 100 K.", "numerical_tests": "In tests on three to fourteen oxide cells each, other k-points, a higher cutoff or HSE06 moved the value at 300 K by under 2%. Twice the atoms moved Al₂O₃'s by 2%, and SiO₂'s by −1 ± 8%. VASP's force constants, with our own sum, agreed within 3% in two cells.", "at_300_k_w_per_m_k": 0.753, "its_standard_error_over_the_cells": 0.01, "by_cell_at_300_k_w_per_m_k": {"1": 0.78, "2": 0.721, "3": 0.732, "4": 0.8, "5": 0.765, "6": 0.72}, "thermal_diffusivity_at_300_k_mm2_per_s": 0.338, "by_temperature_w_per_m_k": {"100 K": 0.375, "150 K": 0.519, "200 K": 0.623, "250 K": 0.698, "300 K": 0.753, "400 K": 0.825, "500 K": 0.867, "600 K": 0.893}}, "minimum_thermal_conductivity": {"method": "Cahill and Pohl's formula, for comparison, with the speeds of sound from Voigt's averages of VASP's r²SCAN+rVV10 elastic constants. For those a learned potential proposed how the ions follow a strain.", "known_error": "For about 75 oxides and nitrides, the value at 300 K was a median 1.0 times the measured one, and 0.7 to 1.6 for eight in ten. Such cells' Young's moduli average about a fifth under the measured ones, so the speeds are probably a tenth low.", "longitudinal_and_transverse_speeds_km_per_s": [5.17, 2.75], "at_300_k_w_per_m_k": 0.95, "at_high_temperature_w_per_m_k": 1.1}, "thermodynamics": {"method": "Our harmonic sums over the same r²SCAN+rVV10 modes of our DFT code, at constant volume.", "known_error": "They weren't checked against measurements. They leave out anharmonicity, expansion, the glass transition and the configurational entropy.", "heat_capacity_j_per_g_k": {"100 K": 0.165, "150 K": 0.253, "200 K": 0.323, "250 K": 0.378, "300 K": 0.42, "400 K": 0.477, "500 K": 0.513, "600 K": 0.535}, "vibrational_entropy_at_300_k_j_per_k_and_mole_of_atoms": 17.7, "zero_point_energy_mev_per_atom": 79.7}, "vibrations": {"method": "Our sums over the same harmonic r²SCAN+rVV10 modes and Allen–Feldman diffusivities of our DFT code, with the cells pooled. A participation ratio is 1 where all atoms share a mode's energy equally.", "known_error": "They weren't checked against measurements. In four cells of various glasses, VASP's wavenumbers agreed within about 5 cm⁻¹ (root mean square). So small a cell describes the lowest band poorly, and overstates a localised mode's participation ratio.", "columns": ["per cent of the modes", "their mean diffusivity in mm²/s", "per cent of the conductivity at 300 K", "their mean participation ratio at Γ", "per cent of the infrared intensity at Γ, by the Born charges of every cell"], "by_wavenumber_per_cm": {"0 to 100": [7.5, 0.622, 19.4, 0.23, 0.6], "100 to 200": [16.2, 0.409, 26.7, 0.34, 3.5], "200 to 300": [15.9, 0.329, 19.5, 0.4, 9.7], "300 to 400": [13.8, 0.264, 12.3, 0.37, 15.6], "400 to 500": [12.5, 0.255, 9.3, 0.34, 17.6], "500 to 600": [10.5, 0.248, 6.4, 0.3, 12.8], "600 to 700": [6.1, 0.278, 3.4, 0.23, 6.9], "700 to 800": [4.5, 0.168, 1.2, 0.17, 5.9], "800 to 900": [4.0, 0.134, 0.7, 0.1, 7.4], "900 to 1000": [5.0, 0.128, 0.6, 0.11, 8.8], "1000 to 1100": [3.5, 0.215, 0.5, 0.09, 9.7], "1100 to 1200": [0.6, 0.122, 0.0, 0.05, 1.5]}}, "dielectric_response": {"method": "Perturbation theory in r²SCAN+rVV10 by our DFT code, on a shifted 2×2×2 mesh, with the ions' part from the harmonic modes at Γ. One soft mode can dominate that part in a cell, so these are medians over every cell.", "known_error": "These weren't themselves checked against measurements. In 356 oxide cells both constants were a median 2% above those of a method in VASP, whose static constant erred by about 25% against measured oxides. That one was 1.6 to 1.8 times too high for five of nine films with much La or Zr, and only 0.4 to 0.6 of the four highest measured constants, those of Nb₂O₅, SrTa₂O₆, LaLuO₃ and a bismuth borate.", "electronic_dielectric_constant": 3.7, "static_dielectric_constant": 13.7, "mean_born_charges_e": {"Hf": 4.84, "O": -2.21, "Si": 3.53, "Zr": 4.88}}, "run_times": ["r²SCAN+rVV10 relaxation, perturbation theory with a field and Allen–Feldman sums in our DFT code, 6 runs (99 to 102 atoms): 576 to 721 s each on 16 vCPUs (AMD EPYC)."]}